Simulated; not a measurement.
{"formula": "RbI3", "space_group": "Pnma", "property": "point defect", "of": {"defect": "I vacancy", "site": ["I", "4c", 0.3428, 0.25, 0.3468]}, "method": {"name": "DD-RSH-CAM supercell at one k-point, with the atoms held where r²SCAN+rVV10 left them after a search in PBEsol, and corrected for its size", "program": "VASP 6.6.1, with our DFT code for the band gap and the permittivities, and pydefect 0.10.1 for the correction", "known_error": "Seven anion vacancies' levels were 0.2 eV from measured ones on average."}, "notes": ["The exact exchange is cut off at 7.9 Å, the radius of a sphere of the supercell's volume, but the nearest images lie only 9.7 Å apart. A bond's or an ion's electrons spread over an Å or two, so they partly exchange with their own copies, which lowers the valence band, and can put a level in DD-RSH-CAM too high in the gap by perhaps 0.2 eV.", "The remaining notes are on the crystal's structure and ground state.", "The gap of a halide in r²SCAN+rVV10 is typically 25 to 35% too narrow, by our tests.", "With spin–orbit coupling a gap in r²SCAN+rVV10 is usually too narrow, so it needn't be nearer the real one than the gap without."], "caution": "Some of these results are doubtful; see the notes after them.", "structure": {"cell": {"a": 10.742, "b": 6.556, "c": 9.73}, "sites": [["Rb", "4c", 0.1695, 0.25, 0.0272], ["I", "4c", 0.1253, 0.25, 0.5443], ["I", "4c", 0.3428, 0.25, 0.3468], ["I", "4c", 0.4228, 0.25, 0.7625]], "relaxed_in": "r²SCAN+rVV10", "starting_structure": "a calculated one from the Materials Project"}, "values": {"stable_charges": null, "transition_levels": null}, "ground_state": {"method": "r²SCAN+rVV10", "program": "our DFT code", "energy_above_hull_meV_per_atom": 0, "magnetic_order": "none"}, "notes_on_the_results": {"notes": ["Charges from +3 to −1 were calculated, in a supercell of 48 atoms whose images lie 9.7 Å apart. There, at one mean-value k-point, away from Γ, VASP relaxed eleven defect structures with PBEsol, and then, with r²SCAN+rVV10, the best at each charge that the defect held. A relaxation stops, often at its first step in the second functional, once it is predicted to gain under 4 meV more in the first or 8 meV in the second, and that gain is counted. One that runs out of steps may have up to 50 meV left. The size correction (after Kumagai and Oba) uses a static permittivity of 4.9 to 10.8 by axis. Of three sites it is on the one that is lowest at a charge of +1, by 0.02 and 0.10 eV in PBEsol. Its other charges were started only there, and on another site its levels may differ.", "VASP then ran DD-RSH-CAM on three of the defect's structures and on the perfect cell, with the atoms held. Those are the states that were stable in r²SCAN or might become so, and the hybrid hasn't tested any other charge. The valence-band top is the perfect cell's highest level, moved by r²SCAN's step from its k-point to the true top, and the gap of 3.4 eV is DD-RSH-CAM's by our DFT code. These values leave out spin–orbit coupling, which narrows the ground state's gap by 0.15 eV. DD-RSH-CAM's share of exact exchange falls from 100% at short range to 22% at long range, which is the inverse of the crystal's electronic permittivity, and is half way between at 0.4 Å.", "Its levels in DD-RSH-CAM aren't settled, since the exact exchange reaches too far for a supercell of this shape.", "Counting from the valence-band top, the study from r²SCAN+rVV10's energies, in HSE06's gap of 2.6 eV, has (+1/0) at 0.99 eV; (0/−1) at 1.28 eV. That puts (+1/0) 1.59 eV and (0/−1) 1.30 eV below HSE06's conduction-band bottom.", "These further numbers aren't settled. By DD-RSH-CAM's own states, at +1, 0 and −1, (+1/0) lies 1.65 eV below the conduction-band bottom, and (0/−1) lies 1.55 eV below the conduction-band bottom."]}, "run_times": {"this_property": ["Our DFT code, r²SCAN DFPT permittivity and Born charges with their ground state (16 atoms, 24 k-points, further k-points of its own for the field's response): 27 s on 16 vCPUs (AMD EPYC).", "Our DFT code, RPA@r²SCAN dielectric matrix at one q-point with its ground state (16 atoms, 2 k-points, 2,859 empty bands, 100 eV screening cutoff): 5.1 min on 16 vCPUs (Intel Xeon).", "Our DFT code, DD-RSH-CAM single point (16 atoms, 16 k-points): 2.8 min on 32 vCPUs (Intel Xeon).", "Our DFT code, DD-RSH-CAM's screened stand-in single point with band energies (16 atoms, 16 k-points, bands at 3 k-points): 5.9 min on 32 vCPUs (Intel Xeon).", "Our DFT code, r²SCAN single point, 2 runs (16 atoms): 20 s (16 k-points) and 33 s (60 k-points) on 4 vCPUs (AMD EPYC).", "Our DFT code, r²SCAN single point with band energies, 3 runs (16 atoms, 16 k-points): from 17 s (bands at 27 k-points) to 28 s (bands at 54 k-points) on 16 vCPUs (AMD EPYC), summing to 71 s.", "Our DFT code, r²SCAN single point with band energies (16 atoms, 16 k-points, bands at 4 k-points): 17 s on 4 vCPUs (AMD EPYC).", "Our DFT code, HSE06 single point with band energies (16 atoms, 16 k-points, bands at 3 k-points): 3.0 min on 32 vCPUs (AMD EPYC).", "Our DFT code, r²SCAN single point with band energies (16 atoms, 45 k-points, bands at 4 k-points): 22 s on 4 vCPUs (AMD EPYC).", "Our DFT code, r²SCAN DFPT Γ-point phonons, permittivity and Born charges with their ground state (16 atoms, 24 k-points, further k-points of its own for the field's response): 46 s on 16 vCPUs (AMD EPYC).", "pydefect, finite-size charge corrections, 12 runs: 2 to 3 s each on 4 vCPUs (AMD EPYC), summing to 31 s.", "Its runs, timed or not, include those on the perfect crystal, and the semilocal search for the defect's structures."]}}